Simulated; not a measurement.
{"formula": "Bi2FeGaO6", "space_group": "Cm", "property": "spontaneous polarisation and its reversal", "method": {"name": "r²SCAN+U (U = 2.5 eV on Fe), by the Berry phase along a path from a relaxed non-polar structure, at 0 K", "program": "The DFT code, with our own scripts for that structure, the path, the branch and the barrier", "known_error": "In our tests on 22 ferroelectric phases, the polarisation at 0 K was typically 28% from the one measured at finite temperature and usually too high, by half or more in all five with barriers under 5 meV per atom. At worst it was 6.6 times the measured one in SrBi₂Ta₂O₉ and 3.5 times in Sn₂P₂S₆, or 1.9 and 2.3 times other published values, which we took up only after seeing those misses. No measurement tests the barrier or the field."}, "notes": ["The polarisation is the change from the reference, a non-polar structure halfway to the reversed crystal, on the one branch that the Berry phase follows over 7 points of a path from there to the crystal, which are interpolated and not relaxed. It is the charge that this route carries, and one that moves other atoms, or turns whole molecules, can give another size or the opposite sign.", "The components add as vectors along the cell's oblique axes, and so aren't projections.", "The reference was relaxed with its symmetry held, and is given with its own axes, origin and order of sites.", "The shifts of the crystal's sites run from the reference to the crystal, and are measured from the mean of the O atoms.", "The reference is the top of the path. Another route could be easier.", "The ideal field comes from the path's steepest slope of the energy against the polarisation, with the whole crystal turning over at once. Real crystals switch at far lower fields, by moving the walls between domains, if they don't break down first.", "The search went on to far references, which take a large shear, or a shift of over 1.2 Å for some atom or 0.56 Å as a root mean square.", "Of six far references that were found, DFT was given only the two that a learned potential, PET-OMat, chose after relaxing each itself. No value here is the potential's.", "References were sought only in the cell of the crystal's magnetic order. An antipolar order that needs a larger cell wasn't tried, and could lie far lower, even below the crystal.", "Where a cation has a lone pair, as Pb, Bi and Sn can, r²SCAN can greatly overstate the polar distortion, as it did in PbTiO₃ and Sn₂P₂S₆.", "Spin–orbit coupling, which the path leaves out, may narrow the gap along it, and if it closes the gap the polarisation doesn't hold.", "The remaining notes are on the crystal's structure and ground state.", "In our tests on oxides, the gap in r²SCAN with a U missed measured ones by 0.5 eV on average, and was about as often too wide as too narrow.", "With spin–orbit coupling a gap in r²SCAN+U is usually too narrow, so it needn't be nearer the real one than the gap without.", "r²SCAN+U can choose the wrong magnetic order, or give one to a crystal that really has none."], "values": {"spontaneous_polarisation_μC_per_cm2": 155, "switching_barrier_upper_bound_meV_per_atom": 204, "polar_well_depth_upper_bound_meV_per_atom": 204, "ideal_switching_field_upper_bound_MV_per_cm": 31.2, "its_components_along_the_axes_μC_per_cm2": {"a": -145, "c": 45.7}, "quanta_between_branches_μC_per_cm2": {"a": 115, "c": 45.8}, "shifts_along_the_polarisation_Å": {"Bi": 1.03, "Fe": 0.61, "Ga": 0.62, "O1": 0.0, "O2": 0.02, "O3": 0.05, "O4": 0.04, "O5": -0.05}, "reference_band_gap_eV": 0.85, "reference_energy_above_the_crystal_meV_per_atom": 204, "reference_structure": {"space_group": "P4/mmm", "cell": {"a": 5.486, "c": 3.883}, "sites": [["Bi", "2e", 0, 0.5, 0.5], ["Fe", "1a", 0, 0, 0], ["Ga", "1c", 0.5, 0.5, 0], ["O", "1b", 0, 0, 0.5], ["O", "1d", 0.5, 0.5, 0.5], ["O", "4j", 0.2527, 0.2527, 0]]}}, "structure": {"cell": {"a": 9.554, "b": 7.333, "c": 3.809, "beta": 93.58}, "sites": [["Bi", "4b", 0, 0.2497, 0], ["Fe", "2a", 0.285, 0, 0.4309], ["Ga", "2a", 0.7839, 0, 0.4304], ["O", "2a", 0.092, 0, 0.3791], ["O", "2a", 0.3503, 0, 0.9337], ["O", "2a", 0.5923, 0, 0.3797], ["O", "2a", 0.8481, 0, 0.93], ["O", "4b", 0.3571, 0.2542, 0.4254]], "relaxed_in": "r²SCAN+U (U = 2.5 eV on Fe)", "starting_structure": "a calculated one from the Alexandria database"}, "ground_state": {"method": "r²SCAN+U", "program": "dft", "energy_above_hull_meV_per_atom": 21, "magnetic_order": "antiferromagnetic"}, "notes_on_the_results": {"notes": ["The path has a gap at every point that was calculated.", "A far one, in space group Cmmm, lies 372 meV per atom above the crystal. It gives no polarisation, since it came out with no gap, or one under 0.15 eV, which in a magnet may be a failing of the calculation.", "A far one, in space group C2/m, lies 645 meV per atom above the crystal. It gives no polarisation, since it came out with no gap, or one under 0.15 eV, which in a magnet may be a failing of the calculation."]}, "run_times": {"this_property": ["r²SCAN+U relaxation, 9 runs (20 atoms, spin-polarised): from 14 s (45 k-points, 5 steps) to 65 s (288 k-points, 6 steps) on 16 vCPUs (AMD EPYC), summing to 4.6 min.", "r²SCAN+U single point with band energies, 2 runs (20 atoms, 192 k-points, spin-polarised): 13 s (bands at 8 k-points) and 26 s (bands at 107 k-points) on 16 vCPUs (AMD EPYC).", "r²SCAN+U single point with Berry-phase polarisation (20 atoms, 4×4×4 k-mesh, spin-polarised): 27 s on 4 vCPUs (AMD EPYC).", "r²SCAN+U single point with Berry-phase polarisation, 6 runs (20 atoms, 4×4×4 k-mesh, spin-polarised): 11 to 14 s each on 16 vCPUs (AMD EPYC), summing to 77 s.", "The learned potential PET-OMat, screening of polarisation-switching paths (20 atoms, 6 paths): 55 s on 4 vCPUs (AMD EPYC).", "r²SCAN+U single point (20 atoms, 288 k-points, spin-polarised): 29 s on 16 vCPUs (AMD EPYC).", "Together these used 2.0 vCPU-hours."]}}